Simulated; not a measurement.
{"material": "amorphous Ga₀.₉Sc₀.₁O₁.₅ on GaN", "family": "amorphous insulators on GaN and silicon carbide", "design": {"channel": "GaN", "host": "Ga", "guest": "Sc", "share": 0.1, "nitrogen": 0}, "what": "one cell of amorphous Ga₀.₉Sc₀.₁O₁.₅", "formula": "Ga45Sc5O75", "method": "Quenched from the melt with the learned potential PET-MAD, which also gave the vibrations, and relaxed with its cell in r²SCAN (our DFT code). The gap with vibrations is from one snapshot, so its difference from the gap at rest is noisy. A gap is at Γ. It passes over one filled level for every 20 anions, and up to as many empty ones that are spread over fewer than ten atoms. The optical permittivity is from r²SCAN in VASP.", "check_against_measurements": {"summary": "Barriers for holes were compared with 18 photoemission values from three groups, mostly of simple oxides on GaN. A change of insulator within one group's values was 0.63 eV off, against 1.03 eV for predicting no change, but among the metal oxides alone it was hardly better than predicting no change. Barriers for electrons failed the same check (1.6 eV off, no better than no change), and oxynitrides, the interface's own dipole and the other properties are unchecked.", "properties": {"barrier for holes": {"bar": "missed, with an error in a change of 0.63 eV, where 0.5 was allowed and predicting no change gives 1.03", "least_change_taken_as_resolved": "0.65 eV"}}, "failed": {"barrier for electrons": "an error in a change of 1.63 eV, against a bar of 0.50 and 1.60 for predicting no change"}}, "known_limit": "Against 12 measured cases on GaN and SiC, ten of this method's conduction edges were within about 0.8 eV, as often high as low. MgO's was about 3 eV too low, and that of an oxide of Al and Ti 1.5 eV too high. So a change in the barrier for electrons between insulators was no better than predicting none.", "caveats": ["By our own rule, a cell is partly crystallised if its cations' strongest Bragg peak is over half a perfect crystal's. Glassy ones have 0.15 to 0.4 of it, and some lie between.", "The hybrid's gaps of these glasses can miss those of real films by about 2 eV either way. Silica's is 9.9 eV against a measured 8.9 (Afanas'ev and Stesmans, 2000), and MgO's barriers on GaN are 2.3 eV for holes and 0.1 for electrons, against a measured 1.2 and 2.8 (Supardan and colleagues, 2019)."], "quench_ps": 13.8, "partly_crystallised": false, "density_g_cm3": 4.741, "optical_permittivity_zz": 3.367, "gap_ev": {"r2scan": 2.779, "hse06": 3.889, "dielectric_dependent_pbe0": 5.096, "dielectric_dependent_pbe0_with_vibrations": 4.912}, "cations": {"Ga": {"anions_around": 4.4, "median_bond_angstrom": 1.874}, "Sc": {"anions_around": 5.8, "median_bond_angstrom": 2.113}}, "largest_force_left_ev_angstrom": 0.042, "structure_from_learned_potential": {"lattice_angstrom": [[11.756, 0.0, 0.0], [0.0, 11.756, 0.0], [0.0, 0.0, 11.756]], "sites_fractional": [["O", 0.4088, 0.5307, 0.7204], ["O", 0.7838, 0.6624, 0.7165], ["O", 0.2369, 0.0324, 0.3259], ["O", 0.8147, 0.6488, 0.9549], ["Ga", 0.5655, 0.395, 0.3599], ["O", 0.4159, 0.4488, 0.9513], ["Ga", 0.7474, 0.4949, 0.9765], ["O", 0.4001, 0.2063, 0.4004], ["Ga", 0.8359, 0.6778, 0.1067], ["O", 0.0034, 0.6084, 0.4459], ["O", 0.9031, 0.0607, 0.9782], ["O", 0.6267, 0.2484, 0.3343], ["Ga", 0.8767, 0.3396, 0.6108], ["O", 0.0434, 0.7859, 0.277], ["Ga", 0.6076, 0.3517, 0.6201], ["O", 0.525, 0.324, 0.7529], ["Ga", 0.5097, 0.1697, 0.7556], ["Ga", 0.1319, 0.7335, 0.914], ["Ga", 0.503, 0.7724, 0.3006], ["Ga", 0.6657, 0.1689, 0.1924], ["Ga", 0.2898, 0.5303, 0.9997], ["Sc", 0.258, 0.6353, 0.733], ["Ga", 0.9086, 0.3535, 0.1597], ["Ga", 0.9396, 0.881, 0.2142], ["O", 0.6768, 0.7036, 0.1353], ["Ga", 0.5871, 0.9838, 0.8735], ["Ga", 0.0892, 0.3072, 0.3535], ["O", 0.2552, 0.9246, 0.5701], ["Ga", 0.1654, 0.9292, 0.703], ["O", 0.0912, 0.8854, 0.9527], ["O", 0.0419, 0.9487, 0.4448], ["Ga", 0.7755, 0.7425, 0.3665], ["O", 0.6195, 0.2085, 0.5653], ["O", 0.023, 0.2978, 0.6559], ["Sc", 0.4813, 0.3664, 0.0887], ["O", 0.6926, 0.4802, 0.3099], ["Ga", 0.4188, 0.5492, 0.5633], ["Ga", 0.2167, 0.9943, 0.9451], ["O", 0.9167, 0.4979, 0.6456], ["O", 0.1923, 0.5686, 0.2788], ["O", 0.6361, 0.0708, 0.7527], ["O", 0.7831, 0.6368, 0.4767], ["Ga", 0.3191, 0.1663, 0.277], ["Ga", 0.354, 0.7708, 0.055], ["O", 0.6481, 0.8404, 0.9063], ["O", 0.1026, 0.5927, 0.8438], ["O", 0.872, 0.4895, 0.0919], ["O", 0.2453, 0.8093, 0.1678], ["O", 0.9696, 0.7781, 0.5865], ["O", 0.1855, 0.5389, 0.6188], ["O", 0.879, 0.8525, 0.8186], ["Ga", 0.2699, 0.1625, 0.69], ["Ga", 0.625, 0.5701, 0.1997], ["O", 0.415, 0.1259, 0.6376], ["O", 0.5049, 0.6199, 0.2961], ["O", 0.1696, 0.135, 0.5703], ["O", 0.3913, 0.057, 0.1823], ["O", 0.7771, 0.9371, 0.5927], ["O", 0.6489, 0.5177, 0.8479], ["Sc", 0.6389, 0.8769, 0.1038], ["O", 0.9822, 0.0323, 0.2124], ["Ga", 0.1396, 0.6901, 0.1965], ["Ga", 0.356, 0.5461, 0.2761], ["Ga", 0.9511, 0.0534, 0.3677], ["O", 0.8527, 0.1713, 0.6166], ["Ga", 0.1819, 0.0191, 0.4674], ["O", 0.29, 0.6772, 0.9299], ["O", 0.1473, 0.3957, 0.4642], ["Ga", 0.7936, 0.5077, 0.7555], ["O", 0.6273, 0.4682, 0.0787], ["O", 0.8103, 0.2402, 0.2109], ["O", 0.0181, 0.2733, 0.0813], ["O", 0.3408, 0.9116, 0.9805], ["O", 0.5797, 0.0093, 0.0253], ["O", 0.7421, 0.3771, 0.6846], ["O", 0.1793, 0.7884, 0.7611], ["Sc", 0.8672, 0.515, 0.3714], ["O", 0.5697, 0.2218, 0.0858], ["Ga", 0.4947, 0.1331, 0.494], ["Ga", 0.7821, 0.2475, 0.3746], ["Ga", 0.9034, 0.8981, 0.6652], ["Ga", 0.3216, 0.9257, 0.2417], ["O", 0.0147, 0.1848, 0.4237], ["O", 0.1963, 0.262, 0.243], ["O", 0.4491, 0.4127, 0.2521], ["Ga", 0.9348, 0.9164, 0.9485], ["Ga", 0.4522, 0.1124, 0.0427], ["O", 0.4765, 0.8275, 0.1533], ["Ga", 0.1541, 0.3828, 0.6245], ["O", 0.1586, 0.1138, 0.0321], ["O", 0.8273, 0.3642, 0.461], ["Ga", 0.7591, 0.7487, 0.8431], ["O", 0.8689, 0.4447, 0.8807], ["O", 0.0229, 0.9996, 0.6804], ["O", 0.0682, 0.6607, 0.0565], ["Ga", 0.0042, 0.1172, 0.076], ["Ga", 0.8965, 0.6398, 0.5886], ["O", 0.3341, 0.5404, 0.435], ["Ga", 0.6968, 0.9738, 0.3731], ["O", 0.6413, 0.8204, 0.3485], ["O", 0.2561, 0.3114, 0.7157], ["Ga", 0.0406, 0.7791, 0.4401], ["O", 0.8547, 0.6546, 0.2593], ["O", 0.5945, 0.0141, 0.4847], ["Sc", 0.0164, 0.5079, 0.9593], ["O", 0.8033, 0.0949, 0.4019], ["Ga", 0.5031, 0.4648, 0.8242], ["O", 0.3502, 0.2482, 0.0718], ["O", 0.6724, 0.0149, 0.2206], ["O", 0.845, 0.8849, 0.3438], ["Ga", 0.7175, 0.0796, 0.6067], ["O", 0.3824, 0.7028, 0.6044], ["O", 0.1719, 0.427, 0.0173], ["Ga", 0.1913, 0.2753, 0.0778], ["Ga", 0.3162, 0.7954, 0.5027], ["O", 0.1866, 0.7269, 0.4554], ["O", 0.3546, 0.6054, 0.1228], ["O", 0.8669, 0.8398, 0.082], ["Ga", 0.1661, 0.5603, 0.4487], ["O", 0.3878, 0.8493, 0.371], ["O", 0.5366, 0.4421, 0.5131], ["O", 0.2248, 0.045, 0.7929], ["O", 0.453, 0.0973, 0.8812], ["O", 0.9784, 0.4006, 0.2902], ["Ga", 0.0106, 0.1471, 0.6049]]}, "structure_after_r2scan": {"lattice_angstrom": [[11.324, 0.133, 0.333], [0.133, 11.737, 0.366], [0.333, 0.366, 12.044]], "sites_fractional": [["O", 0.4138, 0.5264, 0.7122], ["O", 0.7992, 0.6523, 0.7268], ["O", 0.2062, 0.0447, 0.3027], ["O", 0.8282, 0.6471, 0.9609], ["Ga", 0.5801, 0.3872, 0.3687], ["O", 0.4112, 0.4413, 0.9467], ["Ga", 0.7496, 0.5006, 0.9784], ["O", 0.3762, 0.139, 0.3968], ["Ga", 0.8643, 0.6705, 0.1128], ["O", 0.9968, 0.6257, 0.4469], ["O", 0.9175, 0.0613, 0.9684], ["O", 0.6161, 0.2271, 0.3597], ["Ga", 0.8512, 0.2982, 0.6096], ["O", 0.0535, 0.8068, 0.278], ["Ga", 0.6008, 0.3377, 0.6283], ["O", 0.5177, 0.3133, 0.7626], ["Ga", 0.47, 0.1646, 0.7635], ["Ga", 0.1667, 0.7566, 0.8957], ["Ga", 0.5009, 0.7765, 0.2786], ["Ga", 0.6642, 0.1677, 0.2094], ["Ga", 0.2878, 0.5308, 0.002], ["Sc", 0.2586, 0.6297, 0.7139], ["Ga", 0.9059, 0.3553, 0.17], ["Ga", 0.929, 0.8835, 0.2164], ["O", 0.6955, 0.7091, 0.1441], ["Ga", 0.5502, 0.9475, 0.8774], ["Ga", 0.0838, 0.3215, 0.3632], ["O", 0.2839, 0.9373, 0.555], ["Ga", 0.1914, 0.9431, 0.69], ["O", 0.1208, 0.8948, 0.9461], ["O", 0.0497, 0.9635, 0.454], ["Ga", 0.7649, 0.7257, 0.3695], ["O", 0.6217, 0.1975, 0.5756], ["O", 0.0005, 0.2702, 0.6478], ["Sc", 0.4734, 0.3865, 0.1034], ["O", 0.6994, 0.4809, 0.3115], ["Ga", 0.4261, 0.5427, 0.5545], ["Ga", 0.2632, 0.0416, 0.9194], ["O", 0.9315, 0.4881, 0.642], ["O", 0.1948, 0.5863, 0.2875], ["O", 0.5749, 0.0424, 0.7527], ["O", 0.771, 0.6265, 0.4909], ["Ga", 0.3196, 0.1713, 0.2512], ["Ga", 0.3725, 0.7997, 0.0387], ["O", 0.6517, 0.8258, 0.9136], ["O", 0.1314, 0.6111, 0.8573], ["O", 0.8703, 0.4876, 0.0923], ["O", 0.2514, 0.8146, 0.1485], ["O", 0.9669, 0.7809, 0.5877], ["O", 0.1636, 0.5576, 0.6164], ["O", 0.9096, 0.8375, 0.8324], ["Ga", 0.2449, 0.2016, 0.6659], ["Ga", 0.6322, 0.5739, 0.201], ["O", 0.4017, 0.1687, 0.6254], ["O", 0.4945, 0.6224, 0.2824], ["O", 0.1686, 0.1473, 0.5479], ["O", 0.3897, 0.0467, 0.168], ["O", 0.7591, 0.9113, 0.6634], ["O", 0.653, 0.5047, 0.8518], ["Sc", 0.6642, 0.8811, 0.0855], ["O", 0.9784, 0.0326, 0.2024], ["Ga", 0.1321, 0.6979, 0.1965], ["Ga", 0.355, 0.5287, 0.287], ["Ga", 0.9774, 0.0575, 0.3528], ["O", 0.8378, 0.1357, 0.6054], ["Ga", 0.2376, 0.0492, 0.4513], ["O", 0.3049, 0.6883, 0.9612], ["O", 0.1117, 0.4142, 0.4716], ["Ga", 0.8034, 0.4918, 0.7575], ["O", 0.625, 0.4805, 0.0845], ["O", 0.8014, 0.2475, 0.2284], ["O", 0.0157, 0.2671, 0.093], ["O", 0.3835, 0.9155, 0.926], ["O", 0.5881, 0.018, 0.003], ["O", 0.7372, 0.3703, 0.6911], ["O", 0.2179, 0.7989, 0.7478], ["Sc", 0.8696, 0.5108, 0.387], ["O", 0.5727, 0.229, 0.1028], ["Ga", 0.5047, 0.1404, 0.4868], ["Ga", 0.7932, 0.2259, 0.3896], ["Ga", 0.9135, 0.8916, 0.6798], ["Ga", 0.2931, 0.9314, 0.2336], ["O", 0.9906, 0.1968, 0.4142], ["O", 0.1914, 0.278, 0.254], ["O", 0.4566, 0.3935, 0.2781], ["Ga", 0.9567, 0.9159, 0.9487], ["Ga", 0.4701, 0.1256, 0.0464], ["O", 0.495, 0.8233, 0.1284], ["Ga", 0.0895, 0.4097, 0.6304], ["O", 0.1747, 0.1232, 0.0244], ["O", 0.8073, 0.351, 0.4682], ["Ga", 0.7752, 0.745, 0.8443], ["O", 0.8811, 0.4451, 0.8844], ["O", 0.0343, 0.9934, 0.68], ["O", 0.0392, 0.6617, 0.0799], ["Ga", 0.0128, 0.1154, 0.064], ["Ga", 0.8971, 0.6402, 0.5874], ["O", 0.3283, 0.5243, 0.4425], ["Ga", 0.6955, 0.9612, 0.3701], ["O", 0.626, 0.8105, 0.3576], ["O", 0.21, 0.3398, 0.709], ["Ga", 0.0388, 0.8011, 0.4413], ["O", 0.8616, 0.6461, 0.2686], ["O", 0.5999, 0.0066, 0.4932], ["Sc", 0.0117, 0.525, 0.9619], ["O", 0.8122, 0.0722, 0.3899], ["Ga", 0.5041, 0.4568, 0.8217], ["O", 0.3479, 0.256, 0.1056], ["O", 0.6706, 0.0097, 0.2195], ["O", 0.8405, 0.8658, 0.3523], ["Ga", 0.6933, 0.0475, 0.6203], ["O", 0.3938, 0.6961, 0.5802], ["O", 0.1598, 0.4346, 0.0191], ["Ga", 0.1839, 0.2883, 0.0892], ["Ga", 0.3242, 0.8011, 0.4899], ["O", 0.1877, 0.7394, 0.4578], ["O", 0.3599, 0.5244, 0.133], ["O", 0.8697, 0.8465, 0.084], ["Ga", 0.1613, 0.5753, 0.4523], ["O", 0.3789, 0.8563, 0.3471], ["O", 0.5416, 0.431, 0.5158], ["O", 0.2356, 0.065, 0.769], ["O", 0.399, 0.1407, 0.9067], ["O", 0.9736, 0.4099, 0.2882], ["Ga", 0.0057, 0.1254, 0.5842]]}, "run_times": ["r²SCAN and HSE06 on the channel's crystal in our DFT code (4 atoms): 11 s on 16 vCPUs (Intel Xeon).", "melt, quench and vibrations of the glass with PET-MAD, 6 runs (125 atoms): 2,678 to 3,683 s each on 4 vCPUs (AMD EPYC).", "r²SCAN relaxation of the glass in our DFT code, 6 runs (125 atoms): 161 to 437 s each on 16 vCPUs (AMD EPYC, Intel Xeon).", "levels of the glass in our DFT code, once with HSE06 and twice with dielectric-dependent PBE0, 6 runs (125 atoms): 468 to 979 s each on 16 vCPUs (AMD EPYC, Intel Xeon).", "melt and quench of the insulator on the channel with PET-MAD, 10 runs (302 atoms): 877 to 12,246 s each on 16 vCPUs (AMD EPYC, Intel Xeon).", "r²SCAN relaxation of the stack in our DFT code, 10 runs (392 atoms): 328 to 1,201 s each on 16 vCPUs (AMD EPYC, Intel Xeon)."]}